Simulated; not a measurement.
{"formula": "Sr11Al4Sn3", "space_group": "Fm-3m", "property": "electric field gradients and quadrupole couplings", "method": {"name": "r²SCAN", "program": "dft", "known_error": "In our tests on 74 crystals, none a known magnet or with a U, 83 quadrupole couplings lay typically 10% from the measured ones, but small ones can be far off, and in four salts with nearly degenerate d orbitals Fe's Mössbauer splittings were mostly 1.6 to 3 times too large."}, "notes": ["The gradients are for atoms at rest. Vzz is the tensor's principal value of largest size. A coupling is the size of eQVzz/h, for the isotope's tabulated quadrupole moment Q (Stone, IAEA, INDC(NDS)-0833, 2021). A site's number counts its element's sites in the structure's order.", "Spin–orbit coupling is left out, which can move the gradients at and beside Sn. In our tests it moved some heavy elements' by next to nothing, and Bi's in Bi₂Se₃ by over half.", "The remaining notes are on the crystal's structure and ground state.", "r²SCAN can give a metal moments that are too large, or that the real one lacks, and can choose the wrong order."], "caution": "Some of these results are doubtful; see the notes after them.", "structure": {"cell": {"a": 17.402}, "sites": [["Sr", "4a", 0, 0, 0], ["Sr", "4b", 0.5, 0.5, 0.5], ["Sr", "32f", 0.3711, 0.3711, 0.3711], ["Sr", "48h", 0, 0.1661, 0.1661], ["Al", "32f", 0.1949, 0.1949, 0.1949], ["Sn", "24e", 0.2834, 0, 0]], "relaxed_in": "r²SCAN", "starting_structure": "a calculated one from the Materials Project"}, "values": {"sites": {"Sr1": {"Vzz_1e21_V_per_m2": -1.21, "asymmetry": 0.0, "isotope": "87Sr", "quadrupole_coupling_size_MHz": 8.9, "highest_NQR_line_MHz": 1.48}, "Sr2": {"Vzz_1e21_V_per_m2": -0.08, "asymmetry": 0.0, "isotope": "87Sr", "quadrupole_coupling_size_MHz": 0.555, "highest_NQR_line_MHz": 0.093}, "Sr3": {"Vzz_1e21_V_per_m2": -1.71, "asymmetry": 0.05, "isotope": "87Sr", "quadrupole_coupling_size_MHz": 12.6, "highest_NQR_line_MHz": 2.1}, "Sr4": {"Vzz_1e21_V_per_m2": 8.82, "asymmetry": 0.1, "isotope": "87Sr", "quadrupole_coupling_size_MHz": 65.0, "highest_NQR_line_MHz": 10.8}, "Al": {"Vzz_1e21_V_per_m2": -1.82, "asymmetry": 0.0, "Vzz_axis": "along ⟨111⟩", "isotope": "27Al", "quadrupole_coupling_size_MHz": 6.44, "highest_NQR_line_MHz": 1.93}, "Sn": {"Vzz_1e21_V_per_m2": 7.05, "asymmetry": 0.04}}}, "ground_state": {"method": "r²SCAN", "program": "dft", "energy_above_hull_meV_per_atom": 11, "magnetic_order": "ferromagnetic", "kind_of_order_is_decided_in_this_method": false}, "notes_on_the_results": {"notes": ["The run for the nuclei lost most of the crystal's weak moments, so its values aren't those of the magnetic state.", "Among the atoms of Al, Vzz lies along 4 different directions.", "At Sr1, Sr2, Sr3, Sr4 and Sn, a coarser mesh of k-points may change the gradient by up to a quarter, or by 0.04 × 10²¹ V/m² where it is small.", "The remaining notes are on the crystal's structure and ground state.", "The magnetic order is undecided, since the lowest states are too close to rank with confidence.", "A distortion to a lower symmetry strains the crystal by up to 0.3% and shifts atoms by up to 0.05 Å, which is averaged out in the structure that is given."]}, "run_times": {"this_property": ["r²SCAN single point with electric field gradients, 2 runs (72 atoms, spin-polarised): 9.8 min (25 k-points) and 15 min (49 k-points) on 16 vCPUs (AMD EPYC).", "r²SCAN single point, 2 runs (72 atoms, 32 k-points, spin-polarised): 14 to 16 min each on 16 vCPUs (AMD EPYC).", "Together these used 15 vCPU-hours."]}}